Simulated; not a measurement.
{"formula": "YCu5Au7", "space_group": "Imm2", "property": "relaxed structure and formation energy", "method": {"name": "r²SCAN", "program": "dft", "known_error": "On alloys and other crystals with few anions or none in our tests, it missed measured formation enthalpies by 0.05 eV per atom and volumes by 1.5% on average. Its competing phases and elements may have used any of our builds. Put on one zero, their energies agreed within 0.13 meV per atom in nine of ten, but about one magnetic run in fifty ended in another state."}, "notes": ["A learned potential took the relaxation's first steps, and DFT finished it. No distortion of lower symmetry was looked for, except any that an order of spins or orbitals brings, so the crystal may be unstable against one.", "The values with spin–orbit coupling rest on a further run, with no atom moved. All the others leave it out.", "The hull is built from a list of measured and predicted phases of these elements, in the same method. Most of those were relaxed by a learned potential and then loosely by DFT, which in a few left the potential's cell as it was.", "In our tests the cohesive energies of 22 transition metals missed by 0.4 eV per atom on average, and a compound carries its elements' errors in proportion.", "The states at the Fermi level are averaged over about 0.1 eV.", "A label such as Cu1 counts that element's sites, in the structure's order.", "The formation energy is relative to hcp Y (ferromagnetic in r²SCAN, unlike the real metal; the moments lower that metal by about 40 meV per Y atom), fcc Cu and fcc Au.", "Our list of phases has no other structure of this formula, so none was compared."], "structure": {"cell": {"a": 5.17, "b": 8.994, "c": 9.017}, "sites": [["Y", "2a", 0, 0, 0], ["Cu", "2b", 0, 0.5, 0.2603], ["Cu", "8e", 0.2485, 0.2545, 0.2423], ["Au", "2a", 0, 0, 0.3398], ["Au", "2a", 0, 0, 0.6674], ["Au", "2b", 0, 0.5, 0.7198], ["Au", "4d", 0, 0.2999, 0.4869], ["Au", "4d", 0, 0.3394, 0.9972]], "relaxed_in": "r²SCAN", "before_relaxation": {"source": "a calculated one from the Alexandria database", "space_group": "Imm2", "cell": {"a": 5.229, "b": 9.079, "c": 9.146}, "sites": [["Y", "2a", 0, 0, 0], ["Cu", "2b", 0, 0.5, 0.2628], ["Cu", "8e", 0.2485, 0.2548, 0.2441], ["Au", "2a", 0, 0, 0.3405], ["Au", "2a", 0, 0, 0.6664], ["Au", "2b", 0, 0.5, 0.7213], ["Au", "4d", 0, 0.2999, 0.489], ["Au", "4d", 0, 0.3394, 0.9987]]}}, "values": {"formation_energy_eV_per_atom": -0.265, "energy_above_hull_meV_per_atom": 6, "cohesive_energy_eV_per_atom": 3.92, "band_gap_eV": 0.0, "states_at_fermi_level_per_eV_per_atom": 0.3, "unenhanced_sommerfeld_coefficient_mJ_per_K2_per_mol_of_atoms": 0.72, "density_g_per_cm3": 14.14, "volume_Å3_per_atom": 16.13, "magnetic_order": "none", "formation_energy_with_spin_orbit_eV_per_atom": -0.272, "band_gap_with_spin_orbit_eV": 0.0, "states_at_fermi_level_with_spin_orbit_per_eV_per_atom": 0.31, "dimensions_of_bonding": 3, "is_polar": true, "nearest_neighbours_Å": {"Cu–Cu": 2.56, "Cu–Au": 2.59, "Y–Au": 3.0}, "neighbours": {"Y": "10 Au at 3.00 to 3.26 Å and 10 Cu (2 at 3.37, 4 at 3.42 and 4 at 3.46 Å)", "Cu1": "4 Cu at 2.56 Å, 6 Au (4 at 2.72 and 2 at 2.78 Å) and 2 Y at 3.37 Å [distorted icosahedron]", "Cu2": "3 Cu (1 at 2.56, 1 at 2.57 and 1 at 2.60 Å), 7 Au at 2.59 to 2.77 Å and 2 Y at 3.42 and 3.46 Å [icosahedron]", "Au1": "4 Cu at 2.77 Å, 9 Au at 2.80 to 3.28 Å and 1 Y at 3.06 Å", "Au2": "6 Cu (4 at 2.65 and 2 at 2.72 Å), 7 Au (1 at 2.95, 2 at 3.15 and 4 at 3.34 Å) and 1 Y at 3.00 Å", "Au3": "4 Cu at 2.64 Å, 6 Au (2 at 2.77, 2 at 2.80 and 2 at 2.89 Å) and 2 Y at 3.26 Å [distorted icosahedron]", "Au4": "5 Cu (2 at 2.59, 2 at 2.69 and 1 at 2.72 Å), 5 Au at 2.77 to 3.15 Å and 2 Y at 3.15 Å", "Au5": "5 Cu (2 at 2.67, 2 at 2.77 and 1 at 2.78 Å), 8 Au (4 at 2.87 to 2.89 and 4 at 3.28 to 3.34 Å) and 1 Y at 3.05 Å"}, "lowest_mixture_of_other_formulas": [{"formula": "YCu4Au8", "space_group": "I4/mmm", "share_of_atoms": 0.5, "formation_energy_eV_per_atom": -0.275, "structure_is_from": "Alexandria"}, {"formula": "YCu6Au6", "space_group": "Immm", "share_of_atoms": 0.5, "formation_energy_eV_per_atom": -0.268, "structure_is_from": "Alexandria"}], "energy_above_that_mixture_meV_per_atom": 6}, "notes_on_the_results": {"notes": ["The relaxed crystal is itself among the listed phases, one from Alexandria.", "No lower state came from starting with parallel spins."]}, "run_times": {"relaxation_and_ground_state": ["The learned potential PET-MAD, first guess at the structure, which DFT may not use (13 atoms): 11 s on 4 vCPUs (Intel Xeon).", "r²SCAN single point, 4 runs (13 atoms): from 19 s (45 k-points, spin-polarised) to 42 s (160 k-points, spin-polarised, light settings) on 4 vCPUs, summing to 1.9 min.", "r²SCAN single point (13 atoms, 500 k-points): 31 s on 16 vCPUs (AMD EPYC).", "r²SCAN relaxation (13 atoms, 160 k-points, 5 steps): 18 s on 16 vCPUs (Intel Xeon).", "r²SCAN single point with band energies (13 atoms, 256 k-points, bands at 228 k-points): 37 s on 16 vCPUs (AMD EPYC).", "r²SCAN single point with density of states (13 atoms, 144 k-points, 1,152-point k-mesh for the density of states): 24 s on 16 vCPUs (AMD EPYC).", "r²SCAN+SOC single point with density of states (13 atoms, 144 k-points, 1,152-point k-mesh for the density of states): 59 s on 16 vCPUs (AMD EPYC).", "Together these used 53 vCPU-minutes."]}}